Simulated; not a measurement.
{"formula": "MgZnO2", "space_group": "R-3m", "property": "point defect", "of": {"defect": "F on O's site"}, "method": {"name": "r²SCAN supercell at one k-point, searched from several starting structures in PBEsol, corrected for its size, and set against HSE06's band edges", "program": "VASP 6.6.1, with our DFT code for the band edges and the permittivity, and pydefect 0.10.1 for the correction", "known_error": "Twenty donors' levels were 0.15 eV from measured ones on average, but the seven deeper than 0.1 eV were 0.4 off and the worst 1.4; formation energies were 0.5 eV off for Schottky and Frenkel pairs, nearly all in halides, and a like calculation of neutral oxygen vacancies was 0.8 eV off."}, "notes": ["Charges from +1 to −1 were calculated, in a supercell of 80 atoms whose images lie 9.9 Å apart. There, at one mean-value k-point, away from Γ, VASP relaxed eleven defect structures with PBEsol, and then, with r²SCAN, the best at each charge that the defect held. A relaxation stops, often at its first step in the second functional, once it is predicted to gain under 4 meV more in the first or 8 meV in the second, and that gain is counted. One that runs out of steps may have up to 50 meV left. The size correction (after Kumagai and Oba) uses a static permittivity of 14.0 to 16.5 by axis.", "The remaining notes are on the crystal's structure and ground state.", "The gap in r²SCAN is typically 20 to 30% too narrow, by our tests."], "caution": "Some of these results are doubtful; see the notes after them.", "values": {"host_band_gap_eV": 4.47, "stable_charges": [1, 0], "transition_levels": [{"charges": "+1/0", "above_valence_band_eV": 4.45, "below_conduction_band_eV": 0.02, "kind": "shallow donor"}], "formation_energy_with_fermi_level_at_valence_band_top_eV": {"+1": -2.37, "0": 2.09, "-1": 7.32}, "formation_energy_with_fermi_level_in_mid_gap_eV": -0.13, "growth_for_these_energies": {"favours_the_defect": "most", "chemical_potentials_from_elements_at_0_K_eV": {"F": -4.42, "O": -3.27}, "in_equilibrium_with": ["the phases into which the crystal would decompose, in its place", "elemental Zn", "solid MgO from the Materials Project", "solid ZnO from the Materials Project", "solid MgF₂ from the Materials Project"]}}, "structure": {"cell": {"a": 3.001, "c": 14.626}, "sites": [["Mg", "3a", 0, 0, 0], ["Zn", "3b", 0, 0, 0.5], ["O", "6c", 0, 0, 0.2523]], "relaxed_in": "r²SCAN", "starting_structure": "a calculated one from the Alexandria database"}, "ground_state": {"method": "r²SCAN", "program": "our DFT code", "energy_above_hull_meV_per_atom": 50, "magnetic_order": "none"}, "notes_on_the_results": {"notes": ["Aligned by the mean electrostatic potential, HSE06's valence-band top lies 0.92 eV below r²SCAN's, and its conduction-band bottom 0.19 eV above r²SCAN's, whose gap is 3.36 eV with the supercell's settings. Unless it is said below, a deep level stays put while those edges move, so its depth changes by that edge's shift.", "The level (+1/0) is shallow: no deeper state of its electron was found by a search that began in PBEsol, and a hydrogen-like model with a calculated band mass of 0.3 free-electron masses binds it by roughly 0.017 eV. No negative state was found to be stable in the gap (though the crossing (+1/−1) lies only 0.38 eV inside the conduction band).", "At a charge of +1, it has 3 Mg at 2.09 Å and 3 Zn at 2.38 Å, where O had 3 Mg at 2.10 Å and 3 Zn at 2.14 Å.", "At a charge of −1 it or the atoms near it can rearrange, but the best such structure that was found misses being stable by 0.77 eV where it comes nearest: it has 3 Mg at 1.91 Å, where O had 3 Mg at 2.10 Å and 3 Zn at 2.14 Å (of which 3 Zn are now 2.55 Å away), and lies 0.7 Å off the site.", "These energies put the crystal 50 meV per atom above its competing phases of other formulas, so it is taken as level with them, which narrows the chemical potentials' range or fixes them.", "At a charge of −1 the extra electrons spread widely from each of the search's usual starting structures that settled in PBEsol, whose conduction band lies too low. So four distorted starting structures were relaxed again at a k-point where that band lies 1.14 eV higher. The lowest structure that kept those electrons localised was relaxed in r²SCAN at the usual k-point, and kept them there too.", "F₂ and O₂ are taken as no richer than at 1000 K and 1 bar, and all else is at 0 K. With the Fermi level less than 2.37 eV above the valence-band top its energy is below zero, so it would form until it had pushed the Fermi level back. No growth is in equilibrium with so unstable a crystal. Its own atoms' chemical potentials are on average 0.05 eV higher than those that are used, and one element's may be many times that, which would shift the formation energies, but not the levels.", "Only the nearest neighbours are listed, so longer bonds may be left out. HSE06 often makes so wide a gap too narrow, by a few tenths of an eV or, in the widest, by over 2 eV, so levels may lie further from one edge or both than is given, and one just inside the true gap may be missed. The edges' error also passes into the formation energies of charged states, and of those with a shallow or localised carrier."]}, "run_times": {"this_property": ["Our DFT code, r²SCAN single point (4 atoms, 256 k-points): 5 s on 4 vCPUs (AMD EPYC).", "Our DFT code, HSE06 single point with band energies (4 atoms, 196 k-points, bands at 2 k-points): 9 s on 16 vCPUs (AMD EPYC).", "Our DFT code, r²SCAN single point with band energies (4 atoms, 500 k-points, bands at 4 k-points): 3 s on 4 vCPUs (AMD EPYC).", "Our DFT code, r²SCAN DFPT Γ-point phonons, permittivity and Born charges with their ground state (4 atoms, 256 k-points, further k-points of its own for the field's response): 10 s on 4 vCPUs (AMD EPYC).", "pydefect, finite-size charge corrections, 11 runs: 2 to 3 s each on 4 vCPUs, summing to 23 s.", "Its runs, timed or not, include those on the perfect crystal, and any on an element, but not those behind its hull of competing phases."]}}